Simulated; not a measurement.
{"formula": "C9H15N3O6S", "space_group": "P-1", "property": "spin–orbit splittings at the band edges", "method": {"name": "r²SCAN with spin–orbit coupling", "program": "dft", "known_error": "In our tests on 11 semiconductors with no atom heavier than tellurium, r²SCAN's split-off energies were typically 5% under the measured ones (in Carrier and Wei, arXiv:cond-mat/0403409), while its gaps are usually too narrow, and its spin splittings have had only one test against measurement (Sakano et al., arXiv:1205.3005)."}, "notes": ["The bands, and so the gap, were made self-consistent with spin–orbit coupling, with no atom moved.", "The crystal has an inversion, which with time reversal keeps every level twofold, so no band's spins are split.", "Coordinates of k are in the reciprocal axes of the conventional cell.", "The remaining notes are on the crystal's structure and ground state.", "In a crystal of molecules, the gap in r²SCAN+rVV10 was typically 35 to 45% narrower than by G₀W₀ in our tests."], "values": {"r²SCAN_gap_without_the_coupling_eV": 2.52, "r²SCAN_gap_with_the_coupling_eV": 2.52, "valence_top_at": "zone-boundary point k = (0, 0.5, 0.5)", "conduction_bottom_at": "zone-boundary point k = (0.5, 0.5, 0.5)", "valence_spin_splitting_meV": 0, "valence_spin_splitting_coefficient_α_eV_Å": 0, "conduction_spin_splitting_meV": 0, "conduction_spin_splitting_coefficient_α_eV_Å": 0}, "structure": {"cell": {"a": 5.542, "b": 10.569, "c": 11.091, "alpha": 67.17, "beta": 79.54, "gamma": 82.86}, "sites": [["C", "2i", 0.0162, 0.3368, 0.4233], ["C", "2i", 0.0444, 0.5546, 0.1844], ["C", "2i", 0.1233, 0.5466, 0.7894], ["C", "2i", 0.1702, 0.8586, 0.7112], ["C", "2i", 0.1787, 0.4352, 0.3983], ["C", "2i", 0.1892, 0.5464, 0.2763], ["C", "2i", 0.285, 0.7674, 0.6329], ["C", "2i", 0.2991, 0.8455, 0.4836], ["C", "2i", 0.36, 0.6601, 0.2443], ["H", "2i", 0.0566, 0.6387, 0.0893], ["H", "2i", 0.004, 0.162, 0.8423], ["H", "2i", 0.2094, 0.0537, 0.1637], ["H", "2i", 0.2226, 0.0492, 0.8049], ["H", "2i", 0.2328, 0.0951, 0.935], ["H", "2i", 0.2929, 0.4285, 0.4705], ["H", "2i", 0.3142, 0.9557, 0.4529], ["H", "2i", 0.2923, 0.2112, 0.7782], ["H", "2i", 0.2801, 0.2544, 0.1534], ["H", "2i", 0.3407, 0.9357, 0.1146], ["H", "2i", 0.3226, 0.3933, 0.0071], ["H", "2i", 0.4503, 0.8033, 0.4296], ["H", "2i", 0.4683, 0.729, 0.6581], ["H", "2i", 0.4667, 0.6534, 0.8898], ["H", "2i", 0.4954, 0.2464, 0.0293], ["O", "2i", 0.0615, 0.1343, 0.2639], ["O", "2i", 0.2571, 0.5487, 0.8691], ["O", "2i", 0.3123, 0.0355, 0.0892], ["O", "2i", 0.3308, 0.7658, 0.141], ["O", "2i", 0.3167, 0.9203, 0.7383], ["O", "2i", 0.5153, 0.6435, 0.3186], ["N", "2i", 0.1347, 0.6509, 0.6657], ["N", "2i", 0.1868, 0.1293, 0.8396], ["N", "2i", 0.4065, 0.3101, 0.0758], ["S", "2i", 0.0142, 0.8165, 0.4409]], "relaxed_in": "r²SCAN+rVV10", "starting_structure": "a measured one from the Crystallography Open Database"}, "ground_state": {"method": "r²SCAN+rVV10", "program": "dft", "energy_above_hull_meV_per_atom": 113, "magnetic_order": "none"}, "notes_on_the_results": {"notes": ["Without the coupling, neither edge is a threefold level that lies clear of the other bands, so no split-off energy is given.", "The remaining notes are on the crystal's structure and ground state.", "Its volume ends 6% smaller than in the measured structure from which it began. The calculation leaves out thermal and zero-point expansion."]}, "run_times": {"this_property": ["r²SCAN single point, 2 runs (68 atoms): 6 s (16 k-points) and 32 s (72 k-points) on 16 vCPUs.", "r²SCAN single point with band energies, 2 runs (68 atoms, 16 k-points): 13 s (bands at 14 k-points) and 41 s (bands at 81 k-points) on 16 vCPUs (Intel Xeon).", "r²SCAN+SOC single point with band energies (68 atoms, 16 k-points, with a search for the band edges over many further k-points): 39 s on 16 vCPUs (Intel Xeon).", "Together these used 35 vCPU-minutes."]}}